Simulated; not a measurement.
{"series": "Hf in the voids of amorphous Ti–Si–N with 43 to 50% N", "what_changes": "the share of Si", "about": "These values are gathered from the members' own records, and the series may have further members that aren't given here. A pair of members is compared in the methods that have both. The methods disagree on it if two put it in opposite orders, each by more than any stated margin, and it's otherwise too close to tell if one is within that margin. Signs are counted likewise. A percentage is null where the mean size is within the margin. Agreement between methods doesn't show that they're right.", "quantities": [{"quantity": "the mean solution energy of an extra atom that was put into a void, against its element, in eV", "methods_and_checks": ["Plane-wave PAW DFT, on paths that a learned potential proposed, in cells of 100 to 120 atoms that learned potentials quenched. The other methods are single points on them, and PBEsol's and RPBE's are scaled to their own volumes. This missed its check. It rests on three loose measurements of Cu's activation energy, with a mark of 25% on average. The last probably includes the energy of solution, and our mean top over the element is 58% under it. We found no value that we could use for amorphous Ta–N, Ta–Si–N, Ti–Si–N, W–N or a carbide. In 32 scored cases in metallic glasses the same barrier was on average 53% off, and too low in all. So these single hops' barriers and rates shouldn't be taken for those of long-range diffusion. No solution energy was checked. Sites differ, so in nitrides and carbides a case's mean solution energy has a standard error of about 0.24 eV (34% of its typical size), and its mean barrier one of 0.23 eV (18%). In other hosts those are 0.16 eV (26%) and 0.18 eV (16%)."], "members": [{"member": "amorphous TiN", "note": "In 1 of 4 places it took a host atom's site. Its record has doubts on 1 of 4 places.", "PBEsol": -1.15, "RPBE": -0.5}, {"member": "amorphous Ti₄₂Si₈N₅₀", "note": "Its record has doubts on 2 of 6 places.", "r²SCAN": -1.42, "PBEsol": -1.91, "RPBE": -1.09}, {"member": "amorphous Ti₃₅Si₂₂N₄₃"}]}, {"quantity": "the mean barrier of the lowest single hop that was found from where it came to rest, in eV", "methods_and_checks": ["Plane-wave PAW DFT, on paths that a learned potential proposed, in cells of 100 to 120 atoms that learned potentials quenched. The other methods are single points on them, and PBEsol's and RPBE's are scaled to their own volumes. This missed its check. It rests on three loose measurements of Cu's activation energy, with a mark of 25% on average. The last probably includes the energy of solution, and our mean top over the element is 58% under it. We found no value that we could use for amorphous Ta–N, Ta–Si–N, Ti–Si–N, W–N or a carbide. In 32 scored cases in metallic glasses the same barrier was on average 53% off, and too low in all. So these single hops' barriers and rates shouldn't be taken for those of long-range diffusion. No solution energy was checked. Sites differ, so in nitrides and carbides a case's mean solution energy has a standard error of about 0.24 eV (34% of its typical size), and its mean barrier one of 0.23 eV (18%). In other hosts those are 0.16 eV (26%) and 0.18 eV (16%)."]}, {"quantity": "the mean energy at that hop's top, against the guest's element, in eV", "methods_and_checks": ["Plane-wave PAW DFT, on paths that a learned potential proposed, in cells of 100 to 120 atoms that learned potentials quenched. The other methods are single points on them, and PBEsol's and RPBE's are scaled to their own volumes. This missed its check. It rests on three loose measurements of Cu's activation energy, with a mark of 25% on average. The last probably includes the energy of solution, and our mean top over the element is 58% under it. We found no value that we could use for amorphous Ta–N, Ta–Si–N, Ti–Si–N, W–N or a carbide. In 32 scored cases in metallic glasses the same barrier was on average 53% off, and too low in all. So these single hops' barriers and rates shouldn't be taken for those of long-range diffusion. No solution energy was checked. Sites differ, so in nitrides and carbides a case's mean solution energy has a standard error of about 0.24 eV (34% of its typical size), and its mean barrier one of 0.23 eV (18%). In other hosts those are 0.16 eV (26%) and 0.18 eV (16%)."]}]}